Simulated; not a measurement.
{"formula": "Mn3Co4Al", "space_group": "I4/mmm", "property": "phonon spectrum", "method": {"name": "harmonic phonons by finite displacements in r²SCAN", "program": "The DFT code for the forces and phonopy 4.13 for the interpolation, with our own scripts for the force constants and sums", "known_error": "In our tests on crystals that r²SCAN makes magnetic metals, the highest optical frequency at Γ, without any longitudinal shift, was typically 4% from the measured one and at worst 19% (12 crystals), but it gave a stable ferromagnet (hcp Co) a large imaginary mode in two programs."}, "notes": ["Those differ slightly, which adds to the error of any difference between the runs, and can by itself fail a check.", "The force constants are from frozen waves at 10 distinct wavevectors, on a superlattice that is at least 11 Å across.", "The electrons are smeared by 0.15 eV, which weakens any anomaly that comes from the Fermi surface.", "The sums over the modes are given whether or not the crystal survives to each temperature, and leave out anharmonicity, thermal expansion, the electrons' part and the spins' part.", "The k-points can move a metal's low modes far: in our tests a denser mesh raised one by half in one metal, and made a large imaginary one real in another.", "An instability that the Fermi surface causes between the calculated wavevectors could be missed, as could a weak one to a uniform strain.", "The Debye temperature is that of a Debye spectrum with the same mean frequency, and can lie far from the usual one, which rests on the sound waves.", "The dispersion's lines are in the reciprocal axes of the conventional cell, and run from Γ up to the wave that doubles the primitive cell. A point with * is interpolated, which is least sure for the lowest branches, and can make a real mode imaginary.", "Wavevectors q are in the reciprocal axes of the conventional cell.", "The remaining notes are on the crystal's structure and ground state.", "r²SCAN puts the magnetic metals Cr, Fe and Co too low in energy beside many of their compounds, so one that has been made can seem unstable, most of all where that element is among its competing phases.", "r²SCAN can give a metal moments that are too large, or that the real one lacks, and can choose the wrong order.", "r²SCAN's large moments on Mn made several metals' volumes over 5% too large in our tests."], "structure": {"cell": {"a": 4, "c": 11.385}, "sites": [["Mn", "2a", 0, 0, 0], ["Mn", "4e", 0, 0, 0.2507], ["Co", "8g", 0, 0.5, 0.1279], ["Al", "2b", 0, 0, 0.5]], "relaxed_in": "r²SCAN", "starting_structure": "a calculated one from the Alexandria database"}, "values": {"has_imaginary_modes": false, "highest_frequency_cm-1": 362, "optical_frequencies_at_gamma_cm-1": [210, 210, 212, 212, 215, 215, 227, 239, 239, 241, 244, 256, 258, 275, 275, 301, 312, 312, 354, 354, 355], "frequencies_at_zone_boundary_cm-1": {"q = (0, 0, 1)": [125, 125, 131, 131, 153, 171, 184, 184, 226, 241, 255, 255, 256, 256, 259, 269, 272, 272, 299, 299, 312, 343, 357, 357], "q = (1/2, 0, 1/2)": [135, 148, 162, 171, 183, 193, 208, 210, 216, 219, 222, 236, 261, 262, 267, 278, 284, 292, 294, 295, 297, 341, 351, 353], "q = (1/2, 1/2, 0)": [178, 183, 184, 189, 203, 214, 214, 216, 216, 220, 225, 225, 228, 232, 235, 235, 242, 290, 300, 328, 329, 356, 362, 362]}, "dispersion_cm-1": {"(ζ, 0, 0)": {"ζ = 0": [0, 0, 0, 210, 210, 212, 212, 215, 215, 227, 239, 239, 241, 244, 255, 258, 275, 275, 301, 312, 312, 354, 354, 355], "ζ = 1/4*": [67, 91, 137, 194, 202, 203, 209, 211, 218, 222, 223, 239, 245, 256, 268, 270, 279, 283, 295, 305, 307, 348, 350, 354], "ζ = 1/2": [125, 164, 167, 174, 181, 186, 191, 208, 215, 223, 236, 238, 255, 260, 265, 283, 288, 289, 293, 295, 296, 341, 350, 353], "ζ = 3/4*": [116, 128, 139, 145, 172, 197, 200, 216, 217, 228, 231, 243, 250, 259, 266, 273, 276, 288, 296, 300, 303, 348, 350, 355], "ζ = 1": [125, 125, 131, 131, 153, 171, 184, 184, 226, 241, 255, 255, 256, 256, 259, 269, 272, 272, 299, 299, 312, 343, 357, 357]}, "(ζ, ζ, 0)": {"ζ = 0": [0, 0, 0, 210, 210, 212, 212, 215, 215, 227, 239, 239, 241, 244, 255, 258, 275, 275, 301, 312, 312, 354, 354, 355], "ζ = 1/8*": [67, 67, 91, 200, 204, 210, 211, 212, 215, 219, 234, 240, 244, 254, 259, 267, 274, 281, 296, 305, 314, 350, 353, 354], "ζ = 1/4": [129, 129, 159, 189, 192, 197, 209, 209, 211, 227, 228, 235, 246, 248, 258, 269, 278, 280, 297, 306, 318, 345, 353, 355], "ζ = 3/8*": [178, 178, 181, 184, 188, 197, 206, 206, 211, 223, 229, 232, 240, 240, 241, 254, 255, 287, 298, 324, 325, 354, 355, 359], "ζ = 1/2": [178, 183, 184, 189, 203, 214, 214, 216, 216, 220, 225, 225, 228, 232, 235, 235, 242, 290, 300, 328, 329, 356, 362, 362]}, "(0, 0, ζ)": {"ζ = 0": [0, 0, 0, 210, 210, 212, 212, 215, 215, 227, 239, 239, 241, 244, 255, 258, 275, 275, 301, 312, 312, 354, 354, 355], "ζ = 1/4*": [34, 34, 45, 196, 196, 206, 206, 222, 225, 225, 240, 241, 246, 246, 258, 260, 274, 274, 303, 310, 310, 354, 354, 354], "ζ = 1/2": [66, 66, 88, 178, 178, 194, 194, 210, 233, 237, 237, 241, 256, 256, 259, 266, 272, 272, 306, 306, 306, 350, 355, 355], "ζ = 3/4*": [98, 98, 127, 155, 155, 186, 186, 190, 228, 241, 248, 248, 259, 260, 260, 268, 270, 270, 301, 301, 311, 345, 356, 356], "ζ = 1": [125, 125, 131, 131, 153, 171, 184, 184, 226, 241, 255, 255, 256, 256, 259, 269, 272, 272, 299, 299, 312, 343, 357, 357]}}, "density_of_states": {"bin_width_cm-1": 20, "percent_of_modes": [0, 0, 0, 0, 1, 1, 2, 3, 6, 9, 14, 12, 11, 10, 9, 6, 2, 12, 0]}, "mean_frequency_cm-1": 244, "mean_frequency_by_element_cm-1": {"Mn": 245, "Co": 224, "Al": 320}, "debye_temperature_of_the_mean_frequency_K": 468, "widest_gap_cm-1": 12, "branch_groups": [{"branches": 21, "range_cm-1": [0, 329], "kinetic_energy_percent": {"Co": 55, "Mn": 42}}, {"branches": 3, "range_cm-1": [341, 362], "kinetic_energy_percent": {"Al": 76, "Co": 18}}], "zero_point_energy_meV_per_atom": 45.4, "vibrational_free_energy_meV_per_atom": {"50 K": 45, "100 K": 44, "200 K": 34, "298 K": 14, "600 K": -87, "1000 K": -280}, "vibrational_entropy_J_per_K_mol_atoms": {"50 K": 0.6, "100 K": 4.6, "200 K": 15.1, "298 K": 23.4, "600 K": 39.7, "1000 K": 52.2}, "isochoric_heat_capacity_J_per_K_mol_atoms": {"50 K": 2.1, "100 K": 10.3, "200 K": 19.3, "298 K": 22.1, "600 K": 24.2, "1000 K": 24.7}, "isochoric_specific_heat_at_298_K_J_per_g_K": 0.414, "mean_on_site_force_constant_N_per_m": {"Mn": 205, "Co": 185, "Al": 169}, "rms_displacement_along_one_axis_at_298_K_Å": {"Mn": 0.058, "Co": 0.059, "Al": 0.064}, "rms_displacement_along_one_axis_at_0_K_Å": {"Mn": 0.037, "Co": 0.037, "Al": 0.046}, "rms_displacement_by_axis_at_298_K_Å": {"Mn": {"c": 0.058, "perpendicular to c": 0.057}, "Co": {"c": 0.059, "perpendicular to c": 0.059}, "Al": {"c": 0.063, "perpendicular to c": 0.064}}}, "ground_state": {"method": "r²SCAN", "program": "dft", "energy_above_hull_meV_per_atom": 45, "magnetic_order": "ferromagnetic"}, "notes_on_the_results": {"notes": ["The zone's boundary is listed only where a wave doubles the cell. The softest mode there has 53% of its kinetic energy on Co and 47% on Mn, and moves the atoms mostly perpendicular to c. Mn moves furthest.", "The forces are those of its calculated ferromagnetic order at 0 K."]}, "run_times": {"this_property": ["r²SCAN single point (8 atoms, 1,152 k-points, spin-polarised): 48 s on 4 vCPUs (AMD EPYC).", "r²SCAN single point, 10 runs (spin-polarised): from 6 s (8 atoms, 1,152 k-points) to 13 s (32 atoms, 288 k-points) on one H100 GPU, summing to 1.8 min.", "r²SCAN single point, 32 runs (spin-polarised): from 1.7 min (16 atoms, 576 k-points) to 17 min (32 atoms, 288 k-points) on 16 vCPUs, summing to 3.6 h.", "r²SCAN single point, 7 runs (8 atoms, 1,152 k-points, spin-polarised): 8.0 to 27 min each on 4 vCPUs (Intel Xeon), summing to 95 min.", "phonopy, phonon spectrum and thermal properties from given force constants (8 atoms): 2 s on 4 vCPUs (Intel Xeon).", "phonopy, phonon density of states from given force constants (8 atoms): 2 s on 4 vCPUs (Intel Xeon).", "phonopy, phonon dispersion from given force constants (8 atoms): 1 s on 4 vCPUs (Intel Xeon).", "Together these used 65 vCPU-hours and 1.8 min of an H100."]}}